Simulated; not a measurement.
{"formula": "CePr5N6", "space_group": "C2/m", "property": "relaxed structure and formation energy", "method": {"name": "r²SCAN", "program": "our DFT code", "known_error": "On compounds of trivalent lanthanides with 4f in the core in our tests, it missed measured volumes by 1.5% and five formation enthalpies by 0.1 eV per atom on average. Its competing phases and elements may have used any of our builds. Put on one zero, their energies agreed within 0.13 meV per atom in nine of ten, but about one magnetic run in fifty ended in another state."}, "notes": ["A learned potential took the relaxation's first steps, and DFT finished it. No distortion of lower symmetry was looked for, except any that an order of spins or orbitals brings, so the crystal may be unstable against one.", "The hull is built from a list of measured and predicted phases of these elements, in the same method. Most of those were relaxed by a learned potential and then loosely by DFT, which in a few left the potential's cell as it was.", "The states at the Fermi level are averaged over about 0.1 eV.", "A label such as Pr1 counts that element's sites, in the structure's order.", "The formation energy is relative to fcc Ce, double hcp Pr and N₂ molecules.", "Our list of phases has no other structure of this formula, so none was compared.", "Pr is calculated as trivalent, with its 4f electrons held in the core, so their moment and levels are left out. Its PAW file is pslibrary's, regenerated with an added f projector that was set by agreement with VASP.", "Holding 4f in the core leaves false steps in formation energy from one lanthanide to the next. The energy above the hull mostly cancels these steps. r²SCAN leaves the 4f electron of trivalent Ce at the Fermi level, which can make an insulator a metal. A partly filled 4f shell has several states in r²SCAN, and a calculation can end in one that is up to 0.1 eV per atom above the lowest. A frozen 4f shell overstates the lanthanides' contraction."], "structure": {"cell": {"a": 6.341, "b": 10.981, "c": 6.339, "beta": 109.48}, "sites": [["Ce", "2a", 0, 0, 0], ["Pr", "2d", 0, 0.5, 0.5], ["Pr", "4g", 0, 0.3333, 0], ["Pr", "4h", 0, 0.1657, 0.5], ["N", "4i", 0.2384, 0, 0.757], ["N", "8j", 0.2399, 0.1593, 0.242]], "relaxed_in": "r²SCAN", "before_relaxation": {"source": "a calculated one from the Alexandria database", "space_group": "C2/m", "cell": {"a": 6.351, "b": 10.995, "c": 6.35, "beta": 109.49}, "sites": [["Ce", "2a", 0, 0, 0], ["Pr", "2d", 0, 0.5, 0.5], ["Pr", "4g", 0, 0.3333, 0], ["Pr", "4h", 0, 0.1657, 0.5], ["N", "4i", 0.2385, 0, 0.7568], ["N", "8j", 0.2398, 0.1594, 0.2419]]}}, "values": {"formation_energy_eV_per_atom": -1.555, "energy_above_hull_meV_per_atom": 0, "band_gap_eV": 0.0, "states_at_fermi_level_per_eV_per_atom": 0.23, "unenhanced_sommerfeld_coefficient_mJ_per_K2_per_mol_of_atoms": 0.55, "density_g_per_cm3": 7.41, "volume_Å3_per_atom": 17.34, "magnetic_order_without_the_4f_moments_of_Pr": "none", "dimensions_of_bonding": 3, "is_polar": false, "nearest_neighbours_Å": {"Ce–N": 2.48, "Pr–N": 2.57}, "neighbours": {"Ce": "6 N (4 at 2.48 and 2 at 2.49 Å) and 12 Pr (4 at 3.65 and 8 at 3.66 Å) [CeN₆ octahedron]", "Pr1": "6 N (4 at 2.58 and 2 at 2.68 Å), 10 Pr (8 at 3.66 and 2 at 3.67 Å) and 2 Ce at 3.66 Å [PrN₆ octahedron, angles 85 to 95°]", "Pr2": "6 N at 2.60 Å, 3 Ce at 3.66 Å and 9 Pr at 3.66 Å [PrN₆ octahedron, angles 85 to 92°]", "Pr3": "6 N (2 at 2.57, 2 at 2.58 and 2 at 2.70 Å), 10 Pr (1 at 3.64, 6 at 3.66 and 3 at 3.67 Å) and 2 Ce at 3.65 Å [PrN₆ octahedron, angles 86 to 92°]", "N1": "1 Ce at 2.49 Å and 5 Pr (2 at 2.57, 2 at 2.60 and 1 at 2.68 Å)", "N2": "1 Ce at 2.48 Å and 5 Pr (2 at 2.58, 2 at 2.60 and 1 at 2.70 Å)"}, "lowest_mixture_of_other_formulas": [{"formula": "CePr4N5", "space_group": "I4/m", "share_of_atoms": 0.833, "formation_energy_eV_per_atom": -1.56, "structure_is_from": "Alexandria"}, {"formula": "PrN", "space_group": "Fm-3m", "share_of_atoms": 0.167, "formation_energy_eV_per_atom": -1.501, "structure_is_from": "the Materials Project"}], "energy_above_that_mixture_meV_per_atom": -5}, "notes_on_the_results": {"notes": ["Through its 6 N, Ce shares edges with 12 Pr, and corners with 6 Pr. Through their 6 N, Pr1 and Pr3 each share edges with 2 Ce and 10 Pr, and corners with 2 Ce and 4 Pr (Pr–N–Pr 175 to 176°). Through its 6 N, Pr2 shares edges with 3 Ce and 9 Pr, and corners with 6 Pr (Pr–N–Pr 175 to 176°).", "The relaxed crystal is itself among the listed phases, one from Alexandria.", "No lower state came from starting with parallel or opposed spins.", "Its Fermi level lies about 0.9 eV above a gap of about 0.3 eV, with 1 electron between them for every 12 atoms."]}, "run_times": {"relaxation_and_ground_state": ["The learned potential PET-OMat, first guess at the structure, which DFT may not use (12 atoms): 8 s on 4 vCPUs (Intel Xeon).", "Our DFT code, r²SCAN single point, 5 runs (12 atoms): from 21 s (192 k-points, light settings) to 28 s (180 k-points, light settings) on 4 vCPUs (Intel Xeon), summing to 1.9 min.", "Our DFT code, r²SCAN single point, 8 runs: from 9 s (12 atoms, 180 k-points, spin-polarised, light settings) to 50 s (24 atoms, 96 k-points, spin-polarised, light settings) on 16 vCPUs (Intel Xeon), summing to 3.7 min.", "Our DFT code, r²SCAN relaxation (12 atoms, 192 k-points, 5 steps): 22 s on 16 vCPUs (Intel Xeon).", "Our DFT code, r²SCAN single point with band energies (12 atoms, 6×6×6 k-mesh, bands at 306 k-points): 19 s on 16 vCPUs (Intel Xeon).", "Together these used 79 vCPU-minutes."]}}